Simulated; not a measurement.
{"material": "amorphous Si₉₂B₈ oxynitride with 91% N", "family": "silicate glasses and oxynitrides", "design": {"base": "Si", "second": "B", "second_percent": 8, "third": null, "third_percent": 0, "fourth": null, "fourth_percent": 0, "nitrogen": 91}, "nominal_atomic_percent": {"B": 3.41, "N": 52.23, "O": 5.17, "Si": 39.2}, "method": "One cell of this glass, which learned potentials quenched from the melt and DFT then relaxed. One cell's values scatter about the glass's. Springs kept the hot anions from pairing. So fast a quench leaves more disorder than a real glass has, and the composition may really crystallise or unmix. VASP then calculated the cells in r²SCAN+rVV10 at one k-point, without spin. A cell counts as relaxed if no force is over 0.15 eV/Å. A learned potential proposes how the ions follow a strain or a field, and directions in which it slides are pinned. That can leave one cell's modulus a fifth too high. The moduli are Voigt's averages, an upper bound. Neighbours are counted within 1.32 times the cation's usual distance to its three nearest anions, and their means are over the cations. The mean bond length averages each kind of bond's median. The formation energy is from the elements' crystals and molecules, whose runs had their own cutoff and k-meshes, with no correction. The electrons' responses are plain r²SCAN's. The spectrum is of independent electrons on a finer mesh, with the empty bands raised by HSE06's shift. Tauc's line is fitted where α is 30,000 to 200,000 per cm, and no gap is given where it ends well below the cells' lowest transitions. The index is at 633 nm, from ε∞ in a finite field, with that spectrum's dispersion.", "check_against_measurements": {"summary": "Against measurements on dense films and bulk glasses of oxides and oxynitrides, this method's mean error, and its root-mean-square error in a change, were: density 1% low and 5% (45 cases); Young's modulus 18% low and 21% (29 cases); index 1% high and 3% (34 cases); dielectric constant κ 3% low and 37% (76 cases); Tauc gap 13% low and 23% (31 cases, and 1 with no value). Over amorphous materials of all sorts, they were 1% high and 2% for 50 bond lengths, and 1% high and 13% for 53 coordination numbers. No formation energy or thermal conductivity was compared.", "properties": {"density": {"bar": "met", "least_change_taken_as_resolved": "12%"}, "Young's modulus": {"bar": "missed, with an error in a change of 21% (23% among films), against a bar of 11% and 64% for predicting no change", "least_change_taken_as_resolved": "26%"}, "refractive index": {"bar": "missed, with an error in a change of 4.1% among films, against a bar of 3.5% and 19% for predicting no change", "least_change_taken_as_resolved": "7%"}, "dielectric constant κ": {"bar": "missed, with an error in a change of 37% (45% among films), against a bar of 15% and 90% for predicting no change", "least_change_taken_as_resolved": "57%"}, "Tauc gap": {"bar": "missed, with an error in a change of 23%, against a bar of 9% and 39% for predicting no change", "least_change_taken_as_resolved": "26%"}, "mean bond length": {"bar": "missed, with an error in a change of 2.7% among films, against a bar of 2% and 22% for predicting no change", "least_change_taken_as_resolved": "4%"}, "mean coordination number": {"bar": "missed, with an error in a change of 13% (15% among films), against a bar of 10% and 69% for predicting no change", "least_change_taken_as_resolved": "17%"}}}, "atoms_in_the_cell": {"B": 3, "N": 51, "O": 6, "Si": 39}, "density_g_per_cm3": 2.914, "youngs_modulus_gpa": 235.262, "mean_coordination": 3.905, "mean_bond_length_angstrom": 1.714, "formation_energy_ev_per_atom": -1.21, "static_dielectric_constant": 7.565, "refractive_index": 1.982, "tauc_gap_ev": 4.217, "bulk_modulus_gpa": 155.714, "shear_modulus_gpa": 94.241, "electronic_dielectric_constant": 3.813, "hse06_gap_between_levels_at_gamma_ev": 3.265, "failures": [], "structure_from_the_learned_potential": {"cubic_cell_side_angstrom": 10.342, "positions_angstrom": {"B": [[6.666, 3.801, 2.677], [7.234, 1.742, 1.313], [1.382, 7.048, 3.564]], "N": [[1.965, 2.941, 0.537], [7.289, 0.261, 5.084], [0.688, 0.472, 1.596], [4.734, 9.192, 1.042], [1.027, 8.015, 2.562], [10.317, 4.651, 9.136], [9.085, 6.949, 1.311], [4.516, 7.036, 3.049], [5.771, 4.939, 2.803], [7.775, 10.116, 8.071], [8.506, 1.589, 1.854], [3.104, 9.734, 8.055], [6.636, 0.769, 0.312], [0.622, 5.849, 3.298], [0.105, 3.41, 2.259], [2.453, 4.861, 8.906], [8.922, 1.894, 8.917], [9.545, 9.768, 5.664], [5.153, 5.017, 7.891], [7.295, 4.937, 0.041], [1.712, 0.813, 5.885], [4.7, 1.593, 4.325], [3.849, 7.145, 6.681], [6.379, 5.802, 5.555], [7.467, 7.239, 3.654], [8.799, 9.513, 2.792], [1.405, 5.921, 0.703], [3.005, 9.773, 2.955], [4.702, 9.926, 6.207], [0.443, 9.99, 8.147], [6.657, 7.409, 1.147], [7.575, 8.075, 6.546], [6.23, 2.646, 8.983], [8.808, 5.36, 5.476], [1.013, 3.696, 4.819], [5.625, 8.395, 8.696], [4.096, 4.624, 5.142], [7.722, 3.618, 3.637], [9.752, 1.589, 4.192], [6.354, 3.194, 6.072], [6.484, 2.907, 1.573], [1.055, 5.855, 6.549], [4.023, 6.762, 10.097], [9.07, 9.754, 0.012], [3.839, 2.259, 6.901], [2.032, 8.82, 0.257], [3.019, 4.338, 2.597], [2.043, 1.931, 3.302], [4.531, 4.094, 0.129], [1.565, 7.362, 8.695], [4.07, 1.608, 1.57]], "O": [[2.388, 7.015, 4.466], [1.486, 8.518, 6.193], [8.072, 7.291, 9.143], [5.523, 9.524, 3.533], [7.903, 4.287, 7.869], [10.04, 3.394, 6.87]], "Si": [[9.079, 2.709, 3.053], [4.839, 5.719, 6.324], [6.147, 6.587, 2.708], [0.698, 9.894, 6.421], [9.279, 3.532, 8.307], [7.725, 6.787, 5.363], [7.266, 1.316, 9.087], [6.201, 3.736, 0.09], [4.334, 8.719, 2.756], [6.358, 3.768, 7.701], [5.257, 7.919, 0.011], [5.589, 0.17, 4.857], [0.027, 4.653, 5.841], [2.194, 7.089, 6.075], [4.077, 5.192, 9.24], [4.192, 5.23, 3.486], [5.082, 0.472, 0.859], [7.355, 4.356, 5.21], [1.322, 4.292, 3.252], [1.719, 9.087, 8.888], [1.06, 1.962, 4.753], [7.258, 8.314, 8.227], [7.875, 6.422, 0.189], [0.306, 6.614, 1.787], [2.333, 7.131, 10.242], [1.692, 9.418, 1.839], [4.629, 2.908, 5.605], [3.516, 3.308, 1.215], [1.348, 4.388, 10.158], [1.139, 2.09, 1.812], [7.999, 9.73, 6.356], [3.496, 1.11, 3.176], [4.369, 8.703, 7.405], [1.146, 5.763, 8.23], [8.847, 0.139, 4.257], [9.356, 0.126, 1.441], [3.33, 0.698, 6.779], [8.167, 8.021, 2.31], [9.423, 0.187, 8.966]]}}, "structure_relaxed_by_dft": {"cubic_cell_side_angstrom": 10.337, "positions_angstrom": {"B": [[6.667, 3.798, 2.684], [7.23, 1.748, 1.309], [1.389, 7.038, 3.569]], "N": [[1.971, 2.938, 0.533], [7.281, 0.272, 5.094], [0.695, 0.474, 1.602], [4.722, 9.181, 1.043], [1.026, 8.014, 2.571], [10.331, 4.629, 9.109], [9.079, 6.946, 1.314], [4.526, 7.038, 3.048], [5.768, 4.93, 2.825], [7.764, 10.104, 8.078], [8.518, 1.613, 1.82], [3.099, 9.733, 8.048], [6.631, 0.765, 0.321], [0.614, 5.848, 3.309], [0.118, 3.423, 2.247], [2.457, 4.868, 8.9], [8.916, 1.886, 8.911], [9.536, 9.767, 5.664], [5.155, 5.016, 7.893], [7.304, 4.92, 0.045], [1.713, 0.809, 5.875], [4.696, 1.599, 4.331], [3.853, 7.149, 6.675], [6.371, 5.808, 5.555], [7.471, 7.238, 3.651], [8.782, 9.529, 2.79], [1.397, 5.918, 0.712], [3.003, 9.77, 2.959], [4.698, 9.932, 6.204], [0.438, 9.974, 8.132], [6.644, 7.389, 1.146], [7.576, 8.07, 6.547], [6.224, 2.642, 8.982], [8.8, 5.363, 5.473], [1.013, 3.693, 4.814], [5.616, 8.396, 8.695], [4.092, 4.623, 5.147], [7.731, 3.619, 3.636], [9.75, 1.595, 4.179], [6.339, 3.2, 6.067], [6.463, 2.896, 1.59], [1.056, 5.851, 6.53], [4.017, 6.754, 10.089], [9.077, 9.741, 0.018], [3.831, 2.262, 6.912], [2.018, 8.811, 0.259], [3.015, 4.346, 2.598], [2.044, 1.936, 3.306], [4.527, 4.092, 0.131], [1.568, 7.354, 8.682], [4.059, 1.607, 1.57]], "O": [[2.42, 6.978, 4.45], [1.484, 8.503, 6.157], [8.07, 7.287, 9.144], [5.526, 9.531, 3.533], [7.899, 4.276, 7.863], [10.015, 3.386, 6.844]], "Si": [[9.085, 2.719, 3.035], [4.837, 5.717, 6.325], [6.152, 6.577, 2.713], [0.701, 9.88, 6.41], [9.276, 3.517, 8.298], [7.719, 6.785, 5.357], [7.258, 1.312, 9.098], [6.194, 3.73, 0.106], [4.338, 8.724, 2.755], [6.354, 3.759, 7.7], [5.244, 7.913, 0.017], [5.586, 0.18, 4.854], [0.021, 4.654, 5.824], [2.206, 7.079, 6.059], [4.081, 5.189, 9.238], [4.182, 5.236, 3.493], [5.054, 0.472, 0.826], [7.346, 4.352, 5.204], [1.327, 4.295, 3.25], [1.713, 9.08, 8.883], [1.056, 1.963, 4.748], [7.249, 8.306, 8.226], [7.867, 6.416, 0.196], [0.304, 6.613, 1.798], [2.328, 7.121, 10.237], [1.693, 9.416, 1.844], [4.615, 2.909, 5.609], [3.521, 3.306, 1.223], [1.351, 4.385, 10.155], [1.151, 2.09, 1.808], [7.993, 9.728, 6.359], [3.494, 1.11, 3.177], [4.37, 8.707, 7.403], [1.15, 5.756, 8.206], [8.836, 0.153, 4.261], [9.356, 0.138, 1.439], [3.319, 0.702, 6.78], [8.17, 8.026, 2.313], [9.422, 0.179, 8.963]]}}, "run_times": ["melt and quench on the learned potential PET-MAD-S 1.6, 2 runs (101 atoms): 3,830 to 3,901 s each on 4 vCPUs (AMD EPYC).", "r²SCAN+rVV10 relaxation in VASP, 6 runs (99 to 103 atoms): 183 to 638 s each on 16 vCPUs (AMD EPYC, Intel Xeon).", "r²SCAN response to a field in VASP, 3 runs (99 to 103 atoms): 430 to 1,453 s each on 16 vCPUs (AMD EPYC, Intel Xeon).", "r²SCAN+rVV10 force constants in VASP, 3 runs (99 to 103 atoms): 530 to 548 s each on 16 vCPUs (AMD EPYC).", "r²SCAN+rVV10 elastic constants in VASP, 6 runs (99 to 103 atoms): 567 to 1,133 s each on 16 vCPUs (AMD EPYC).", "HSE06 levels in VASP, 4 runs (99 to 103 atoms): 83 to 512 s each on 16 vCPUs (AMD EPYC, Intel Xeon).", "r²SCAN optical spectrum in VASP, 4 runs (99 to 103 atoms): 350 to 686 s each on 16 vCPUs (AMD EPYC, Intel Xeon).", "melt and quench on the learned potential PET-MAD-S 1.6 (with VASP's single points, to correct its pressure), 4 runs (99 to 103 atoms): 4,778 to 8,106 s each on 4 vCPUs (AMD EPYC, Intel Xeon).", "r²SCAN response to a field in VASP, with no result: 245 s on 16 vCPUs (AMD EPYC)."]}